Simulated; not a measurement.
{"series": "Wet etching of SiF₃–CH₃, with 6 further water molecules", "what_changes": "the etchant", "about": "These values are gathered from the members' own records, and the series may have further members that aren't given here. A pair of members is compared in the methods that have both. The methods disagree on it if two put it in opposite orders, each by more than any stated margin, and it's otherwise too close to tell if one is within that margin. Signs are counted likewise. A percentage is null where the mean size is within the margin. Agreement between methods doesn't show that they're right.", "quantities": [{"quantity": "the free-energy barrier at 25 °C, in kJ/mol, as the largest rise from the separate reactants, their complex or an intermediate", "methods_and_checks": ["Each cluster is a free molecule, whose name gives the bond that breaks after a dash, or as atoms 1 and 2 of its SMILES, and one step's rate isn't a film's etch rate. The functionals' values are def2-TZVPD single points by PySCF 2.15.1, in SMD water unless another continuum is named, on B3LYP-D4's structures, which a learned potential proposed, and with B3LYP-D4's vibrations. Any CCSD(T) is Psi4 1.11's DLPNO, with MP2's correction to the basis limit and ωB97M-V's solvation. The separate reactants are the cluster alone, and the etchant with its waters, each at 1 mol/L but for water, which is pure. Every method's barrier is along the path whose top is the lowest found by ωB97M-V, though it may start from a minimum beside that path, and every method's highest free energy is on that same path, which needn't be the lowest by the other methods. These calculations missed their check against measurements. ωB97M-V's barriers are 13 kJ/mol (17%) off on average for molecules in water, and order 49 of 53 clearly different pairs rightly, but its differences are about as far off as the measured ones are large. Against films' etch rates it's 27 kJ/mol (30%) off for Si, Ge and their compounds, and 44 (54%) too low for metals' oxides. It orders only 24 of 35 clear pairs of films rightly, and wrongly makes nitride faster than silica in dilute HF, and Ge slower than Si in H₂O₂.", {"for": ["OH⁻", "H₃O⁺ (hydrolysis)"], "about": "Water's own path also runs in such a bath, so a barrier above water's doesn't mean that this etchant slows the step."}, {"for": ["H₃O⁺ (hydrolysis)"], "about": "H₃O⁺ has to stay beside the bond, and one of its own few waters attacks, so its barrier is probably higher than in a bath. "}], "members": [{"member": "water", "note": "Associative.", "ωB97M-V": 145.3, "PBE0-D3(BJ)": 137.8, "r²SCAN-D4": 124.4, "LC-ωPBE-D3(BJ)": 140.8, "ωB97M-V in C-PCM": 149.3}, {"member": "OH⁻", "note": "Associative.", "ωB97M-V": 138.9, "PBE0-D3(BJ)": 135.0, "r²SCAN-D4": 125.2, "LC-ωPBE-D3(BJ)": 135.8, "ωB97M-V in C-PCM": 140.1}, {"member": "H₃O⁺ (hydrolysis)", "note": "Associative.", "ωB97M-V": 161.4, "PBE0-D3(BJ)": 155.2, "r²SCAN-D4": 140.2, "LC-ωPBE-D3(BJ)": 160.5, "ωB97M-V in C-PCM": 172.7}, {"member": "HF", "note": "Associative.", "ωB97M-V": 140.1, "PBE0-D3(BJ)": 151.5, "r²SCAN-D4": 128.7, "LC-ωPBE-D3(BJ)": 150.1, "ωB97M-V in C-PCM": 156.0}, {"member": "F⁻", "note": "Associative. Its record lists a doubt.", "ωB97M-V": 132.8, "PBE0-D3(BJ)": 130.7, "r²SCAN-D4": 115.4, "LC-ωPBE-D3(BJ)": 139.2, "ωB97M-V in C-PCM": 122.7}, {"member": "HF₂⁻", "note": "Associative.", "ωB97M-V": 112.5, "PBE0-D3(BJ)": 115.0, "r²SCAN-D4": 99.2, "LC-ωPBE-D3(BJ)": 116.3, "ωB97M-V in C-PCM": 117.2}], "agreement": {"margin": 4.0, "all methods": {"on_each_member's_sign": {"agree": 6, "disagree": 0}, "on_each_pair's_order": {"agree": 9, "disagree": 1, "too_close_to_tell": 5}}, "PBE0-D3(BJ) against ωB97M-V": {"on_each_member's_sign": {"agree": 6, "disagree": 0}, "on_each_pair's_order": {"agree": 11, "disagree": 1, "too_close_to_tell": 3}, "mean_difference": -0.967, "mean_absolute_difference_as_percent_of_the_mean_size": 4.0, "mean_absolute_difference_in_changes_between_members_as_percent_of_their_mean_size": 43.2}, "r²SCAN-D4 against ωB97M-V": {"on_each_member's_sign": {"agree": 6, "disagree": 0}, "on_each_pair's_order": {"agree": 12, "disagree": 1, "too_close_to_tell": 2}, "mean_difference": -16.3, "mean_absolute_difference_as_percent_of_the_mean_size": 11.8, "mean_absolute_difference_in_changes_between_members_as_percent_of_their_mean_size": 26.7}, "LC-ωPBE-D3(BJ) against ωB97M-V": {"on_each_member's_sign": {"agree": 6, "disagree": 0}, "on_each_pair's_order": {"agree": 11, "disagree": 1, "too_close_to_tell": 3}, "mean_difference": 1.95, "mean_absolute_difference_as_percent_of_the_mean_size": 3.5, "mean_absolute_difference_in_changes_between_members_as_percent_of_their_mean_size": 37.3}, "ωB97M-V in C-PCM against ωB97M-V": {"on_each_member's_sign": {"agree": 6, "disagree": 0}, "on_each_pair's_order": {"agree": 13, "disagree": 1, "too_close_to_tell": 1}, "mean_difference": 4.5, "mean_absolute_difference_as_percent_of_the_mean_size": 5.7, "mean_absolute_difference_in_changes_between_members_as_percent_of_their_mean_size": 56.9}}}, {"quantity": "the path's highest free energy above the separate reactants at 25 °C, in kJ/mol", "methods_and_checks": ["Each cluster is a free molecule, whose name gives the bond that breaks after a dash, or as atoms 1 and 2 of its SMILES, and one step's rate isn't a film's etch rate. The functionals' values are def2-TZVPD single points by PySCF 2.15.1, in SMD water unless another continuum is named, on B3LYP-D4's structures, which a learned potential proposed, and with B3LYP-D4's vibrations. Any CCSD(T) is Psi4 1.11's DLPNO, with MP2's correction to the basis limit and ωB97M-V's solvation. The separate reactants are the cluster alone, and the etchant with its waters, each at 1 mol/L but for water, which is pure. Every method's barrier is along the path whose top is the lowest found by ωB97M-V, though it may start from a minimum beside that path, and every method's highest free energy is on that same path, which needn't be the lowest by the other methods. These calculations missed their check against measurements. ωB97M-V's barriers are 13 kJ/mol (17%) off on average for molecules in water, and order 49 of 53 clearly different pairs rightly, but its differences are about as far off as the measured ones are large. Against films' etch rates it's 27 kJ/mol (30%) off for Si, Ge and their compounds, and 44 (54%) too low for metals' oxides. It orders only 24 of 35 clear pairs of films rightly, and wrongly makes nitride faster than silica in dilute HF, and Ge slower than Si in H₂O₂.", {"for": ["OH⁻", "H₃O⁺ (hydrolysis)"], "about": "Water's own path also runs in such a bath, so a barrier above water's doesn't mean that this etchant slows the step."}, {"for": ["H₃O⁺ (hydrolysis)"], "about": "H₃O⁺ has to stay beside the bond, and one of its own few waters attacks, so its barrier is probably higher than in a bath. "}], "members": [{"member": "water", "ωB97M-V": 145.3, "PBE0-D3(BJ)": 137.8, "r²SCAN-D4": 124.4, "LC-ωPBE-D3(BJ)": 140.8, "ωB97M-V in C-PCM": 149.3}, {"member": "OH⁻", "ωB97M-V": 96.9, "PBE0-D3(BJ)": 101.4, "r²SCAN-D4": 87.5, "LC-ωPBE-D3(BJ)": 102.8, "ωB97M-V in C-PCM": 93.1}, {"member": "H₃O⁺ (hydrolysis)", "ωB97M-V": 161.4, "PBE0-D3(BJ)": 155.2, "r²SCAN-D4": 140.2, "LC-ωPBE-D3(BJ)": 160.5, "ωB97M-V in C-PCM": 172.7}, {"member": "HF", "ωB97M-V": 140.1, "PBE0-D3(BJ)": 151.5, "r²SCAN-D4": 128.7, "LC-ωPBE-D3(BJ)": 150.1, "ωB97M-V in C-PCM": 156.0}, {"member": "F⁻", "ωB97M-V": 132.8, "PBE0-D3(BJ)": 130.7, "r²SCAN-D4": 115.4, "LC-ωPBE-D3(BJ)": 139.2, "ωB97M-V in C-PCM": 122.2}, {"member": "HF₂⁻", "ωB97M-V": 112.5, "PBE0-D3(BJ)": 115.0, "r²SCAN-D4": 99.2, "LC-ωPBE-D3(BJ)": 116.3, "ωB97M-V in C-PCM": 117.2}], "agreement": {"margin": 4.0, "all methods": {"on_each_member's_sign": {"agree": 6, "disagree": 0}, "on_each_pair's_order": {"agree": 12, "disagree": 1, "too_close_to_tell": 2}}, "PBE0-D3(BJ) against ωB97M-V": {"on_each_member's_sign": {"agree": 6, "disagree": 0}, "on_each_pair's_order": {"agree": 13, "disagree": 1, "too_close_to_tell": 1}, "mean_difference": 0.433, "mean_absolute_difference_as_percent_of_the_mean_size": 4.3, "mean_absolute_difference_in_changes_between_members_as_percent_of_their_mean_size": 30.6}, "r²SCAN-D4 against ωB97M-V": {"on_each_member's_sign": {"agree": 6, "disagree": 0}, "on_each_pair's_order": {"agree": 14, "disagree": 1}, "mean_difference": -15.6, "mean_absolute_difference_as_percent_of_the_mean_size": 11.9, "mean_absolute_difference_in_changes_between_members_as_percent_of_their_mean_size": 21.4}, "LC-ωPBE-D3(BJ) against ωB97M-V": {"on_each_member's_sign": {"agree": 6, "disagree": 0}, "on_each_pair's_order": {"agree": 13, "disagree": 1, "too_close_to_tell": 1}, "mean_difference": 3.45, "mean_absolute_difference_as_percent_of_the_mean_size": 4.0, "mean_absolute_difference_in_changes_between_members_as_percent_of_their_mean_size": 22.5}, "ωB97M-V in C-PCM against ωB97M-V": {"on_each_member's_sign": {"agree": 6, "disagree": 0}, "on_each_pair's_order": {"agree": 14, "disagree": 1}, "mean_difference": 3.58, "mean_absolute_difference_as_percent_of_the_mean_size": 6.4, "mean_absolute_difference_in_changes_between_members_as_percent_of_their_mean_size": 41.7}}}, {"quantity": "the free energy of the whole reaction with the neutral reagent, between separate molecules with no explicit water at 25 °C, in kJ/mol", "methods_and_checks": ["Each cluster is a free molecule, whose name gives the bond that breaks after a dash, or as atoms 1 and 2 of its SMILES, and one step's rate isn't a film's etch rate. The functionals' values are def2-TZVPD single points by PySCF 2.15.1, in SMD water unless another continuum is named, on B3LYP-D4's structures, which a learned potential proposed, and with B3LYP-D4's vibrations. Any CCSD(T) is Psi4 1.11's DLPNO, with MP2's correction to the basis limit and ωB97M-V's solvation. The separate reactants are the cluster alone, and the etchant with its waters, each at 1 mol/L but for water, which is pure.", "Against eight measured equilibria, ωB97M-V's net reactions are 28 kJ/mol (109%) too favourable for the four in which HF replaces a borate's OH, and 6 (47%) off on average for the rest.", {"for": ["HF"], "about": "Against the NBS tables (Wagman et al., J. Phys. Chem. Ref. Data 11, Suppl. 2, 1982), ωB97M-V in SMD hydrates a lone HF 14 kJ/mol (43%) too weakly, and a water 4 kJ/mol (16%) too strongly, which by itself makes the side with HF too high."}], "members": [{"member": "water", "ωB97M-V": -81.3, "PBE0-D3(BJ)": -76.2, "r²SCAN-D4": -86.6, "LC-ωPBE-D3(BJ)": -76.2, "CCSD(T)": -84.9, "ωB97M-V in C-PCM": -90.8}, {"member": "HF", "ωB97M-V": -93.1, "PBE0-D3(BJ)": -87.0, "r²SCAN-D4": -101.4, "LC-ωPBE-D3(BJ)": -85.7, "CCSD(T)": -99.3, "ωB97M-V in C-PCM": -100.1}], "agreement": {"margin": 4.0, "all methods": {"on_each_member's_sign": {"agree": 2, "disagree": 0}, "on_each_pair's_order": {"agree": 1, "disagree": 0}}, "PBE0-D3(BJ) against ωB97M-V": {"on_each_member's_sign": {"agree": 2, "disagree": 0}, "on_each_pair's_order": {"agree": 1, "disagree": 0}, "mean_difference": 5.6, "mean_absolute_difference_as_percent_of_the_mean_size": 6.4, "mean_absolute_difference_in_changes_between_members_as_percent_of_their_mean_size": 8.5}, "r²SCAN-D4 against ωB97M-V": {"on_each_member's_sign": {"agree": 2, "disagree": 0}, "on_each_pair's_order": {"agree": 1, "disagree": 0}, "mean_difference": -6.8, "mean_absolute_difference_as_percent_of_the_mean_size": 7.8, "mean_absolute_difference_in_changes_between_members_as_percent_of_their_mean_size": 25.4}, "LC-ωPBE-D3(BJ) against ωB97M-V": {"on_each_member's_sign": {"agree": 2, "disagree": 0}, "on_each_pair's_order": {"agree": 1, "disagree": 0}, "mean_difference": 6.25, "mean_absolute_difference_as_percent_of_the_mean_size": 7.2, "mean_absolute_difference_in_changes_between_members_as_percent_of_their_mean_size": 19.5}, "CCSD(T) against ωB97M-V": {"on_each_member's_sign": {"agree": 2, "disagree": 0}, "on_each_pair's_order": {"agree": 1, "disagree": 0}, "mean_difference": -4.9, "mean_absolute_difference_as_percent_of_the_mean_size": 5.6, "mean_absolute_difference_in_changes_between_members_as_percent_of_their_mean_size": 22.0}, "ωB97M-V in C-PCM against ωB97M-V": {"on_each_member's_sign": {"agree": 2, "disagree": 0}, "on_each_pair's_order": {"agree": 1, "disagree": 0}, "mean_difference": -8.25, "mean_absolute_difference_as_percent_of_the_mean_size": 9.5, "mean_absolute_difference_in_changes_between_members_as_percent_of_their_mean_size": 21.2}}}]}